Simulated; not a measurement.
{"material": "A free film of α-PbO₂-type (Pbcn) GeO2 with (110) faces, 2 layers of cations thick, at its crystal's own lattice, bare", "series": ["A free film of a compound in the phase α-PbO₂-type (Pbcn) with (110) faces, 2 layers of cations thick, at its crystal's own lattice, bare. What changes is the compound.", "A free film of α-PbO₂-type (Pbcn) GeO2 with (110) faces, at its crystal's own lattice, bare. What changes is the thickness."], "method": "Plane-wave PAW DFT in VASP 6.6.1, with static nuclei and a 600 eV cutoff, on a neutral periodic film of Ge8O16 with 14 Å of vacuum and a dipole correction. It was cut from the crystal's r²SCAN+rVV10 structure (indexed on a cell of 4.305, 5.324 and 4.773 Å at 90.0°, 90.0° and 90.0°), with a face of 4.773 × 6.847 Å at 90.0°. Energies are on a 3×2 k-mesh that is shifted off Γ. Levels are on a 4×2 one with Γ, which can miss a band's edge, and so are HSE06's energies, as differences from r²SCAN+rVV10's. One-shot HSE06 is HSE06's energy and levels on r²SCAN+rVV10's orbitals, without self-consistency. There is no vibrational energy, substrate or electrode. The learned potential PET-MAD, with an electrostatic term of ours, relaxed 357 arrangements of a face on 2 cuts of the crystal, with the inside held, and then 15 whole films. With its steps, r²SCAN+rVV10 relaxed 1 structure. No larger cell was searched, and no other phase unless the film fell into it. Every atom was free, with no symmetry. The other functionals' values are single points on that structure and on its crystal's. By our own marks, a film keeps its phase if at most a twentieth of its middle layers' bonds break, as few are new, and as vectors they lie within 0.35 Å of the crystal's on average. A bond that moves by over 1.2 Å counts as broken.", "known_errors": ["r²SCAN+rVV10's bare surface energies, as means over Wulff shapes, against 17 measured on oxides, nearly all by calorimetry on powders: 28% off on average (our mark is 25%), and 7 are too large in size; the changes between them are 79% off (mark 50%), and 37 of 49 go the right way. This missed our marks. The measurements disagree too: monoclinic ZrO2 has 3.45 J/m² by its heat of solution (Radha et al., 2009), and 1.93 by that of adsorbing water (Drazin and Castro, 2015).", "r²SCAN+rVV10's shifts of the outer atoms, against 18 from diffraction on TiO2, Al2O3, MgO and ZnO: 64% off on average (our mark is 40%), and 12 are too large in size; 16 of 18 have the right sign. This missed our marks.", "The crystals' ionisation energies in HSE06, one-shot or self-consistent, against 9 from photoemission on oxides and GaN: 7% off on average (our mark is 10%), and 3 are too large in size; the changes between them are 71% off (mark 50%), and 24 of 27 go the right way. This missed our marks.", "A search with twice the effort, from another seed, found a lower form, by over 0.02 J/m², in 0 of 40 bare films that keep their phase. The largest gain was 0.00 J/m², or 0% of their mean surface energy.", "The records give the forms so found, but a film with no such start may have missed as much.", "In PBEsol, Quantum ESPRESSO's energies for each area differ from VASP's by 1.1% on average, in 82 of our bare films.", "On average over the 15 of our bare GeO2 films that had both, one-shot HSE06 differs from self-consistent HSE06 by 0.5% in the energy for each area, +0.01 eV (+0.1%) in the ionisation energy and -0.02 eV (-0.6%) in the gap."], "thickness_at_the_crystal's_density_nm": 0.67, "r²SCAN+rVV10_phase": "Of the 36 bonds that its middle has as cut, it has broken 0, and it has made 0 new. As vectors they lie 0.20 Å from the crystal's. The coordination there is 5.3. So it keeps its phase.", "energies": {"about": "The film's energy over that of its crystal, for the area of its two faces, so it's their mean.", "surface_energy_J_per_m2": {"r²SCAN+rVV10": 1.568, "r²SCAN": 1.315, "PBEsol": 1.17, "LDA": 1.406, "one-shot HSE06": 1.156, "HSE06": 1.151, "spread_as_percent_of_the_main_value": 27}, "the_compound's_usual_phase": "rutile (P4₂/mnm)", "the_film's_energy_over_that_phase's_crystal_meV_per_cation": {"r²SCAN+rVV10": 899.4, "r²SCAN": 779.6, "PBEsol": 694.8, "LDA": 808.0, "one-shot HSE06": 704.4, "HSE06": 701.7}, "its_own_crystal's_part_of_that_meV_per_cation": {"r²SCAN+rVV10": 99.7, "r²SCAN": 108.8, "PBEsol": 98.0, "LDA": 91.3, "one-shot HSE06": 115.0, "HSE06": 114.9}}, "r²SCAN+rVV10_stress": {"about": "The film's stress beyond its crystal's, as the mean of its two faces. It's positive where a face would shrink, and x is along the cell's first axis.", "surface_stress_N_per_m": {"xx": -2.8, "yy": -1.73, "xy": 0.0}}, "levels_eV": {"the_top's_vacuum_over_the_bottom's": {"r²SCAN+rVV10": 0.0, "r²SCAN": 0.0, "PBEsol": 0.0, "LDA": 0.0, "HSE06": 0.0}, "about_the_edges": "Against the vacuum beside each face. The film's own edges are its last filled and first empty levels, wherever in the film they lie. The crystal's edges are those of the bulk, placed by the mean potential at the middle layers' cations, so they leave out surface states and confinement.", "the_film's_own_edges": {"r²SCAN+rVV10": {"top": {"ionisation_energy": 8.07, "electron_affinity": 5.38}, "bottom": {"ionisation_energy": 8.07, "electron_affinity": 5.38}, "gap": 2.69}, "one-shot HSE06": {"top": {"ionisation_energy": 8.98, "electron_affinity": 5.06}, "bottom": {"ionisation_energy": 8.98, "electron_affinity": 5.06}, "gap": 3.91}, "HSE06": {"top": {"ionisation_energy": 8.94, "electron_affinity": 5.01}, "bottom": {"ionisation_energy": 8.94, "electron_affinity": 5.01}, "gap": 3.92}}, "the_crystal's_edges": {"r²SCAN+rVV10": {"top": {"ionisation_energy": 8.32, "electron_affinity": 5.53}, "bottom": {"ionisation_energy": 8.32, "electron_affinity": 5.53}, "gap": 2.78}, "one-shot HSE06": {"top": {"ionisation_energy": 9.14, "electron_affinity": 5.2}, "bottom": {"ionisation_energy": 9.14, "electron_affinity": 5.2}, "gap": 3.94}, "HSE06": {"top": {"ionisation_energy": 9.13, "electron_affinity": 5.15}, "bottom": {"ionisation_energy": 9.13, "electron_affinity": 5.15}, "gap": 3.99}}}, "r²SCAN+rVV10_structure": {"about": "Coordinations are Hoppe's effective ones, with their weighted bond lengths. An anion's charge is Bader's, with its hydrogens'. A face's anions are those down to 1.2 Å under its outer layer of cations.", "space_group_within_0.05_A": "P2_1/c", "its_cut_leaves_two_like_faces": true, "the_crystal": {"coordination": 6.0, "bond_A": 1.89, "bader_charge_e": 2.59, "anions": ["8 O on 3 cations at 1.89 Å, -1.29 e"]}, "layers_of_cations_from_the_top": {"coordination": [5.3, 5.3], "bond_A": [1.862, 1.862], "bader_charge_e": [2.52, 2.52]}, "spacings_between_them_A": [3.273], "their_changes_from_the_crystal's_percent": [-2.2], "each_face's_anions_and_any_foreign_ones_inside": {"top": ["2 O on 2 cations at 1.80 Å, -1.20 e", "4 O on 3 cations at 1.89 Å, -1.27 e"], "bottom": ["2 O on 2 cations at 1.80 Å, -1.20 e", "4 O on 3 cations at 1.89 Å, -1.27 e"]}, "cell_A": [[4.773, 0.0, 0.0], [0.0, 6.847, 0.0], [0.0, 0.0, 19.6]], "fractional_positions": {"O": "0.9453 0.3855 0.6434; 0.5551 0.8855 0.6434; 0.4234 0.5244 0.6110; 0.0769 0.0244 0.6110; 0.5729 0.2073 0.5688; 0.9275 0.7074 0.5688; 0.4226 0.8495 0.5186; 0.0777 0.3495 0.5186; 0.5778 0.4991 0.4814; 0.9226 0.9992 0.4814; 0.4275 0.1413 0.4312; 0.0729 0.6413 0.4312; 0.5769 0.8242 0.3890; 0.9234 0.3243 0.3890; 0.0551 0.9631 0.3566; 0.4453 0.4631 0.3566", "Ge": "0.2724 0.7743 0.6002; 0.2279 0.2743 0.6002; 0.7560 0.4619 0.5668; 0.7444 0.9618 0.5668; 0.2444 0.8868 0.4332; 0.2560 0.3868 0.4332; 0.7280 0.5744 0.3998; 0.7724 0.0744 0.3998"}}, "run_times": ["a crystal's r²SCAN+rVV10 relaxation in VASP, with steps from PET-MAD, 2 runs (6 to 12 atoms): 347 to 884 s each on 16 vCPUs (AMD EPYC).", "a search of the faces with the learned potential PET-MAD, 3 runs (24 atoms): 97 to 163 s each on 16 vCPUs (AMD EPYC, Intel Xeon).", "a film's r²SCAN+rVV10 relaxation in VASP, with steps from PET-MAD (24 atoms): 308 s on 16 vCPUs (AMD EPYC).", "relaxations with the learned potential PET-MAD (24 atoms): 19 s on 8 vCPUs (AMD EPYC).", "a film's single points in VASP, in r²SCAN+rVV10, r²SCAN, PBEsol and the LDA, with Bader's charges by critic2 (24 atoms): 478 s on 16 vCPUs (Intel Xeon).", "a film's one-shot HSE06 single point in VASP, after one in r²SCAN+rVV10 (24 atoms): 265 s on 16 vCPUs (AMD EPYC).", "a film's HSE06 single point in VASP, after one in r²SCAN+rVV10 (24 atoms): 1,535 s on 32 vCPUs (AMD EPYC).", "a crystal's single points in VASP, in r²SCAN+rVV10, r²SCAN, PBEsol and the LDA, with Bader's charges by critic2, 3 runs (6 to 12 atoms): 267 to 441 s each on 16 vCPUs (AMD EPYC).", "a crystal's one-shot HSE06 single point in VASP, after one in r²SCAN+rVV10, 3 runs (6 to 12 atoms): 287 to 1,395 s each on 16 vCPUs (AMD EPYC, Intel Xeon).", "a crystal's HSE06 single point in VASP, after one in r²SCAN+rVV10, 3 runs (6 to 12 atoms): 4,934 to 8,954 s each on 32 vCPUs (AMD EPYC)."]}